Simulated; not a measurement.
{"formula": "Au8In3", "space_group": "C2/m", "property": "Bader charges", "method": {"name": "r²SCAN, with Bader's analysis of the density", "program": "our DFT code", "known_error": "In our tests on over 100 crystals, our DFT code's and VASP's mean charges of an element differed by 0.01 e in the median, and by about 0.3 e at most, in perchlorates, where our DFT code's match a calculation with all the electrons."}, "notes": ["Sites are numbered by element in the order of the structure's list, and are given only where an element's atoms differ by 0.05 e or more.", "A Bader charge is not an oxidation state: in a salt it's usually smaller, and in an alloy it also counts how the atoms share the space.", "Our own script averages the atoms' charges, and gives any maximum of the density on a bond between two like atoms of a non-metal or metalloid to those atoms.", "Electrons between the atoms, as in an electride, count as an atom's unless the density has a maximum there.", "The values leave out spin–orbit coupling."], "caution": "The crystal's structure or ground state is in some doubt; see the notes after the results.", "structure": {"cell": {"a": 9.574, "b": 4.06, "c": 10.765, "beta": 102.91}, "sites": [["Au", "4i", 0.1654, 0, 0.2697], ["Au", "4i", 0.2745, 0, 0.9082], ["Au", "4i", 0.3696, 0, 0.5444], ["Au", "4i", 0.4471, 0, 0.1785], ["In", "2a", 0, 0, 0], ["In", "4i", 0.1082, 0, 0.6422]], "relaxed_in": "r²SCAN", "starting_structure": "a calculated one from the Alexandria database"}, "values": {"mean_charges_e": {"Au": -0.34, "In": 0.9}, "charges_of_unlike_sites_e": {"Au1": -0.31, "Au2": -0.3, "Au3": -0.41, "Au4": -0.33, "In1": 0.94, "In2": 0.88}, "mean_basin_volumes_Å3": {"Au": 19.6, "In": 15.6}}, "ground_state": {"method": "r²SCAN", "program": "our DFT code", "energy_above_hull_meV_per_atom": 20, "magnetic_order": "none"}, "notes_on_the_results": {"notes": ["The remaining notes are on the crystal's structure and ground state.", "Another structure of this formula, one built by analogy with a form of Au₈Al₃, in space group R-3c, lies 10 meV per atom below the crystal."]}, "run_times": {"this_property": ["Our DFT code, r²SCAN single point with Bader charges (11 atoms, 480 k-points): 19 s on 16 vCPUs (AMD EPYC)."]}}